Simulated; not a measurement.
{"formula": "RuSe", "space_group": "P4/nmm", "property": "electric field gradients and quadrupole couplings", "method": {"name": "r²SCAN+rVV10", "program": "dft", "known_error": "In our tests on 74 crystals, 83 quadrupole couplings of various elements lay typically 10% from the measured ones, and within 25% four times in five, though small ones can be far off."}, "notes": ["The gradients are for atoms at rest. Vzz is the tensor's principal value of largest size. A coupling is the size of eQVzz/h, for the isotope's tabulated quadrupole moment Q (Stone, IAEA, INDC(NDS)-0833, 2021)."], "caution": "Some of these results are doubtful; see the notes after them.", "values": {"sites": {"Ru": {"Vzz_1e21_V_per_m2": 3.65, "asymmetry": 0.0, "Vzz_axis": "along c", "isotope": "101Ru", "quadrupole_coupling_size_MHz": 40.6, "highest_NQR_line_MHz": 12.2}, "Se": {"Vzz_1e21_V_per_m2": -10.1, "asymmetry": 0.0}}}, "structure": {"origin_choice": 2, "cell": {"a": 3.952, "c": 5.248}, "sites": [["Ru", "2a", 0.75, 0.25, 0], ["Se", "2c", 0.25, 0.25, 0.2614]], "relaxed_in": "r²SCAN+rVV10", "starting_structure": "a calculated one from the Alexandria database"}, "ground_state": {"method": "r²SCAN+rVV10", "program": "dft", "energy_above_hull_meV_per_atom": 177, "magnetic_order": "none"}, "notes_on_the_results": {"notes": ["By Löwdin's projections, Ru's d orbitals hold 7.45 electrons, and dxy + dx²−y² − (dxz + dyz)/2 − dz² is −0.22, with z along the axis of Vzz. These counts move charge from anions to cations, so they compare only between sites with like neighbours, and to about 0.03 electron. A positive imbalance makes Vzz more positive, but uneven p orbitals, which aren't counted, often outweigh it.", "At Se, a coarser mesh of k-points may change the gradient by up to a quarter, or by 0.04 × 10²¹ V/m² where it is small."]}, "run_times": {"this_property": ["r²SCAN+rVV10 single point with electric field gradients, 2 runs (4 atoms): 9 s (4,840 k-points) and 17 s (11,760 k-points) on 16 vCPUs (Intel Xeon).", "r²SCAN+rVV10 single point (4 atoms, 2,592 k-points): 35 s on 4 vCPUs (Intel Xeon).", "Together these used 9.3 vCPU-minutes."]}}